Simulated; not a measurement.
{"formula": "Pd7Bi2Se2", "space_group": "C2/m", "property": "optical response and colour of a metal", "method": {"name": "r²SCAN", "program": "dft", "known_error": "In our tests on 21 metals, its reflectance near 633 nm missed the measured one by 4 percentage points in the median, but by 19 to 28 in copper, TiN and AuAl₂, and in an earlier test by 38 in VN."}, "notes": ["The spectrum is that of independent particles, without local fields or spin–orbit coupling. The free electrons' damping isn't calculated, but taken as 0.1 eV. The transitions between bands are smeared by 0.1 eV, and their lifetimes, which would smooth peaks and dips, are left out.", "A reflectance is a flat surface's at normal incidence, and the colour is that of its mirror reflection in daylight. They and ε are means over polarisations. The film is free-standing and has that mean ε, and the sunlight is AM1.5G. The sphere is far smaller than the wavelength, and a value for a range is a mean over photon energy.", "The lowest plasmon is taken as the first energy at which ε₁ rises through zero with an ε₂ under 2, or under 5 if that zero is sharp. The strongest peak of energy loss can lie far higher. Over 8 eV ε₁ often grazes zero, so the plasmon can be many eV wide, and another zero could have counted. Its energy hasn't been tested against measurement."], "values": {"unscreened_plasma_energy_of_free_electrons_eV": 3.66, "least_unscreened_plasma_energy_over_polarisations_eV": 3.08, "polarisation_of_plasmon_and_onset": "in the direction in which the crystal conducts best", "lowest_plasmon_eV": 11.03, "interband_onset_eV": null, "reflectance_percent": {"450 nm": 51, "550 nm": 53, "633 nm": 53, "650 nm": 54}, "permittivity_at_633_nm": {"ε1": -0.19, "ε2": 19}, "interband_ε2": {"0.5 eV": 53, "0.75 eV": 35, "1 eV": 30, "1.25 eV": 27, "1.5 eV": 24, "2 eV": 19, "3 eV": 13, "5 eV": 6.7}, "plasmonic_quality_−ε1/ε2_at_633_nm": 0.01, "colour_CIELAB": {"L*": 78, "a*": 0, "b*": 2, "C*": 2}, "sunlight_absorbed_by_an_opaque_piece_percent": 43, "daylight_through_a_10_nm_film_percent": 25, "width_of_hyperbolic_range_eV": 0.0, "absorption_of_a_small_sphere_in_water_um2_per_um3": {"400 to 700 nm": 16, "700 to 1350 nm": 5.5}, "mean_interband_ε2_from_800_to_2500_nm": 32}, "structure": {"cell": {"a": 8.635, "b": 9.054, "c": 5.736, "beta": 110.06}, "sites": [["Pd", "2a", 0, 0, 0], ["Pd", "4i", 0.1755, 0, 0.508], ["Pd", "8j", 0.1703, 0.2525, 0.1783], ["Bi", "4h", 0, 0.2694, 0.5], ["Se", "4i", 0.2737, 0, 0.9746]], "relaxed_in": "r²SCAN", "starting_structure": "a calculated one from the Alexandria database"}, "ground_state": {"method": "r²SCAN", "program": "dft", "energy_above_hull_meV_per_atom": 82, "magnetic_order": "none"}, "notes_on_the_results": {"notes": ["The free electrons' plasma energy is 3.66 eV (4.6 at 23° from a, 3.1 along b and 3.1 at 43° from c). The plasmon is given for light polarised in the direction in which the crystal conducts best. That polarisation's ε₁ first rises through zero at 1.90 eV, but with an ε₂ of 20 that is too damped to count as a plasmon. The lowest zero that is sharp, or has little loss, is the plasmon at 11.03 eV.", "For light polarised in the direction in which the crystal conducts best, the ε₂ of the transitions between bands is already over 1 at 0.3 eV, the lowest energy that is looked at, so no onset is given. A clear window, in which it stays under 1 just above the plasmon, is looked for only where the plasmon lies under 5 eV.", "At 633 nm, by axis, ε is −2.9 + 19i at 40° from a, 0.93 + 21i at 20° from c and 1.4 + 19i along b. Depending on the polarisation, the reflectance runs from 51 to 56%, a contrast of 4 points by the unrounded values.", "The absorption of a small sphere of it in water has no strong, clear peak between 0.5 and 5 eV, but rises to 77 μm² per μm³ by 5 eV. The sphere's plasmon needs ε₁ near −3.5 and a small ε₂.", "From 0.75 eV to 1.64 eV, ε₁ is negative for one polarisation and positive for another, and that is the widest of several such stretches. But to count as hyperbolic it has to be larger in size than ε₂ in both, and no such range is 0.05 eV wide. Within that stretch it comes nearest at 1.20 eV, where ε is −7.1 + 26i at 18° from a and 6.7 + 29i along b."]}, "run_times": {"this_property": ["r²SCAN single point with independent-particle optics (11 atoms, 288 k-points, 72-point k-mesh for the optics, 193 bands, k·p interpolation between the k-points): 78 s on 16 vCPUs (Intel Xeon)."]}}